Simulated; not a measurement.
{"formula": "TaPt9Sn2", "space_group": "P4/mmm", "property": "electric field gradients and quadrupole couplings", "method": {"name": "r²SCAN", "program": "dft", "known_error": "These runs use's own PAW data, which differ from the ground state's."}, "notes": ["The gradients are for atoms at rest. Vzz is the tensor's principal value of largest size. A coupling is the size of eQVzz/h, for the isotope's tabulated quadrupole moment Q (Stone, IAEA, INDC(NDS)-0833, 2021). A site's number counts its element's sites in the structure's order.", "Spin–orbit coupling is left out, which can move the gradients at and beside Ta, Pt and Sn. In our tests it moved some heavy elements' by next to nothing, and Bi's in Bi₂Se₃ by over half."], "caution": "Some of these results are doubtful; see the notes after them.", "values": {"sites": {"Ta": {"Vzz_1e21_V_per_m2": -2.19, "asymmetry": 0.0, "isotope": "181Ta", "quadrupole_coupling_size_MHz": 168, "highest_NQR_line_MHz": 36.0}, "Pt1": {"Vzz_1e21_V_per_m2": -9.82, "asymmetry": 0.0, "Vzz_axis": "along c"}, "Pt2": {"Vzz_1e21_V_per_m2": -15.5, "asymmetry": 0.33, "Vzz_axis": "at right angles to c"}, "Pt3": {"Vzz_1e21_V_per_m2": -16.2, "asymmetry": 0.0, "Vzz_axis": "along c"}, "Pt4": {"Vzz_1e21_V_per_m2": -14.1, "asymmetry": 0.17, "Vzz_axis": "at right angles to c"}, "Sn": {"Vzz_1e21_V_per_m2": 1.41, "asymmetry": 0.0}}}, "structure": {"cell": {"a": 4, "c": 12.095}, "sites": [["Ta", "1a", 0, 0, 0], ["Pt", "1c", 0.5, 0.5, 0], ["Pt", "2e", 0, 0.5, 0.5], ["Pt", "2h", 0.5, 0.5, 0.3285], ["Pt", "4i", 0, 0.5, 0.1572], ["Sn", "2g", 0, 0, 0.3354]], "relaxed_in": "r²SCAN", "starting_structure": "a guess, made by putting other elements into a known structure and scaling its cell"}, "ground_state": {"method": "r²SCAN", "program": "dft", "energy_above_hull_meV_per_atom": 14, "magnetic_order": "none"}, "notes_on_the_results": {"notes": ["By Löwdin's projections in the DFT code, Pt2's d orbitals hold 9.09 electrons, and dxy + dx²−y² − (dxz + dyz)/2 − dz² is −0.02, with z along the axis of Vzz; Pt3's d orbitals hold 9.10 electrons, and dxy + dx²−y² − (dxz + dyz)/2 − dz² is −0.01, with z along the axis of Vzz; Pt4's d orbitals hold 9.00 electrons, and dxy + dx²−y² − (dxz + dyz)/2 − dz² is −0.04, with z along the axis of Vzz. These counts move charge from anions to cations, so they compare only between sites with like neighbours, and to about 0.03 electron. A positive imbalance makes Vzz more positive, but uneven p orbitals, which aren't counted, often outweigh it.", "The gradient at Pt1, Pt2, Pt3 and Pt4 is what is left of large parts that cancel.", "At Ta and Sn, a coarser mesh of k-points may change the gradient by up to a quarter, or by 0.04 × 10²¹ V/m² where it is small.", "We haven't compared a gradient at Pt1, Pt2, Pt3 and Pt4 with measurement, so the known error doesn't cover it."]}, "run_times": {"this_property": ["r²SCAN single point with electric field gradients (12 atoms, 968 k-points): 2.4 min on 4 vCPUs (Intel Xeon).", "r²SCAN single point with electric field gradients on a coarser k-mesh as a check (12 atoms, 432 k-points): 50 s on 4 vCPUs (Intel Xeon).", "r²SCAN single point (12 atoms, 432 k-points): 58 s on 4 vCPUs (Intel Xeon).", "Together these used 17 vCPU-minutes."]}}